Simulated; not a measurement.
{"formula": "Ti2Co2Ir2GaAl", "space_group": "P-4m2", "property": "surface energy and work function", "of": {"face": "(0 0 1)", "terminations": ["TiGa, with CoIr at 1.51 Å beneath it as cut", "CoIr, with TiAl at 1.49 Å beneath it as cut"]}, "method": {"name": "r²SCAN on a slab", "program": "dft", "known_error": "In our r²SCAN tests on four faces of Fe and Ni, work functions were 0.25 to 1.0 eV too low, and Fe's mean surface energy matched measurement; other magnets' are untested."}, "notes": ["The slab was started in the crystal's magnetic order, and no other was tried at the face.", "The surface stress is rough: in our test on one face of a metal, it went from 0.8 to 1.9 N/m with the mesh and the thickness.", "The moments are sizes, for each element's outermost atoms, however deep those lie. Each is within a sphere whose radius is about 0.4 of its atom's shortest bond, so a change in that bond at the face changes the value by that alone.", "The cut breaks 11.1 Co–Ga (2.60 Å), 11.1 Co–Ir (3.03 Å), 11.1 Ir–Ga (2.61 Å), 11.1 Ti–Co (2.60 Å), 11.1 Ti–Ir (2.61 Å), 5.6 Ti–Al (3.01 Å) and 5.6 Ti–Ga (3.01 Å) bonds per nm², for the two new faces together.", "The slab's two sides differ, so its energy and stress are their means, and any pair of numbers is in the order of the terminations.", "The slab is bare and stoichiometric. A learned potential (PET-OMat) chose its cut and starting positions, from which r²SCAN relaxed it, with its middle held. A reconstruction may have been missed, and no other thickness was tried.", "The values leave out spin–orbit coupling.", "The remaining notes are on the crystal's structure and ground state.", "r²SCAN can give a metal moments that are too large, or that the real one lacks, and can choose the wrong order."], "values": {"mean_surface_energy_J_per_m2": 2.69, "work_function_eV": [3.85, 4.43], "mean_tensile_surface_stress_averaged_over_directions_N_per_m": 3.8, "outer_atoms_move_out_from_slab_middle_A": [{"Ti": -0.04, "Ga": 0.02}, {"Ir": -0.06, "Co": -0.06}], "moment_within_spheres_of_topmost_atoms_μB": [{"Co": 1.46}, {"Co": 1.74}], "their_moment_within_spheres_in_the_crystal_μB": [{"Co": 1.44}, {"Co": 1.44}]}, "structure": {"cell": {"a": 4.235, "c": 6.01}, "sites": [["Ti", "1a", 0, 0, 0], ["Ti", "1c", 0.5, 0.5, 0.5], ["Co", "2g", 0, 0.5, 0.2502], ["Ir", "2g", 0, 0.5, 0.7467], ["Ga", "1b", 0.5, 0.5, 0], ["Al", "1d", 0, 0, 0.5]], "relaxed_in": "r²SCAN", "starting_structure": "a calculated one from the Open Quantum Materials Database", "slab": {"atoms": 16, "thickness_A": 12.0, "surface_cell": {"a": 4.24, "b": 4.24, "gamma": 90.0}}}, "ground_state": {"method": "r²SCAN", "program": "dft", "energy_above_hull_meV_per_atom": 0, "magnetic_order": "antiferromagnetic"}, "notes_on_the_results": {"notes": ["Another cut of this face gives 2.8 J/m²."]}, "run_times": {"this_property": ["The learned potential PET-OMat, first guess at the structure, which DFT may not use (8 atoms): 11 s on 4 vCPUs (AMD EPYC).", "The learned potential PET-OMat, screening and relaxations of candidate slabs, 4 runs (at most 96 atoms): from 20 s (1 face) to 2.2 min (13 faces) on 16 vCPUs (AMD EPYC), summing to 3.7 min.", "r²SCAN relaxation in a fixed cell, 5 runs (spin-polarised, cell with vacuum): from 45 s (16 atoms, 81 k-points, 5 steps) to 3.8 min (32 atoms, 49 k-points, 6 steps) on 16 vCPUs, summing to 10 min.", "r²SCAN single point, 9 runs (spin-polarised): from 55 s (8 atoms, 1,872 k-points) to 6.8 min (24 atoms, 104 k-points, cell with vacuum) on 16 vCPUs, summing to 19 min.", "Together these used 8.9 vCPU-hours.", "These runs were for 5 cuts of its faces together."]}}